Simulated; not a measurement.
{"formula": "La2Ni4PdP3", "space_group": "P-4m2", "property": "Bader charges", "method": {"name": "r²SCAN, with Bader's analysis of the density", "program": "our DFT code", "known_error": "In our tests on over 100 crystals, our DFT code's and VASP's mean charges of an element differed by 0.01 e in the median, and by about 0.3 e at most, in perchlorates, where our DFT code's match a calculation with all the electrons."}, "notes": ["Sites are numbered by element in the order of the structure's list, and are given only where an element's atoms differ by 0.05 e or more.", "A Bader charge is not an oxidation state: in a salt it's usually smaller, and in an alloy it also counts how the atoms share the space.", "Our own script averages the atoms' charges, and gives any maximum of the density on a bond between two like atoms of a non-metal or metalloid to those atoms.", "Electrons between the atoms, as in an electride, count as an atom's unless the density has a maximum there."], "structure": {"cell": {"a": 4.063, "c": 9.546}, "sites": [["La", "2g", 0, 0.5, 0.2479], ["Ni", "1a", 0, 0, 0], ["Ni", "1b", 0.5, 0.5, 0], ["Ni", "2g", 0, 0.5, 0.64], ["Pd", "1c", 0.5, 0.5, 0.5], ["P", "1d", 0, 0, 0.5], ["P", "2g", 0, 0.5, 0.877]], "relaxed_in": "r²SCAN", "starting_structure": "a calculated one from the Alexandria database"}, "values": {"mean_charges_e": {"La": 1.57, "Ni": -0.05, "Pd": -0.46, "P": -0.83}, "charges_of_unlike_sites_e": {"Ni1": 0.0, "Ni2": 0.01, "Ni3": -0.11, "P1": -0.74, "P2": -0.87}, "mean_basin_volumes_Å3": {"La": 19.2, "Ni": 12.4, "Pd": 16.9, "P": 17.5}}, "ground_state": {"method": "r²SCAN", "program": "our DFT code", "energy_above_hull_meV_per_atom": 101, "magnetic_order": "none"}, "run_times": {"this_property": ["Our DFT code, r²SCAN single point with Bader charges (10 atoms, 576 k-points): 46 s on 4 vCPUs (AMD EPYC)."]}}